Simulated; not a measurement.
{"material": "amorphous Si₅₁P₂₆Li₂₃ oxide", "family": "silicate glasses and oxynitrides", "design": {"base": "Si", "second": "Li", "second_percent": 23, "third": "P", "third_percent": 26, "fourth": null, "fourth_percent": 0, "nitrogen": 0}, "nominal_atomic_percent": {"Li": 8.26, "O": 64.09, "P": 9.34, "Si": 18.31}, "method": "The learned potential PET-MAD-S 1.6 cooled 6 melts of about 102 atoms (starting temperature 4100 to 4500 K) at 110 to 120 K/ps, with its pressure corrected to DFT's, to 45% of their starting temperature, and then to 300 K in a few ps. r²SCAN+rVV10 then relaxed each glass's atoms and volume at 0 K. Springs kept the hot anions from pairing. So fast a quench leaves more disorder than a real glass has, and the composition may really crystallise or unmix. VASP then calculated the cells in r²SCAN+rVV10 at one k-point, without spin. A cell counts as relaxed if no force is over 0.15 eV/Å. A learned potential proposes how the ions follow a strain or a field, and directions in which it slides are pinned. That can leave one cell's modulus a fifth too high. The moduli are Voigt's averages, an upper bound. Neighbours are counted within 1.32 times the cation's usual distance to its three nearest anions, and their means are over the cations. The mean bond length averages each kind of bond's median. The formation energy is from the elements' crystals and molecules, whose runs had their own cutoff and k-meshes, with no correction. The electrons' responses are plain r²SCAN's. The spectrum is of independent electrons on a finer mesh, with the empty bands raised by HSE06's shift. Tauc's line is fitted where α is 30,000 to 200,000 per cm, and no gap is given where it ends well below the cells' lowest transitions. The index is at 633 nm, from ε∞ in a finite field, with that spectrum's dispersion.", "check_against_measurements": {"summary": "Against measurements on dense films and bulk glasses of oxides and oxynitrides, this method's mean error, and its root-mean-square error in a change, were: density 1% low and 5% (45 cases); Young's modulus 18% low and 21% (29 cases); index 1% high and 3% (34 cases); dielectric constant κ 3% low and 37% (76 cases); Tauc gap 13% low and 23% (31 cases, and 1 with no value). Over amorphous materials of all sorts, they were 1% high and 2% for 50 bond lengths, and 1% high and 13% for 53 coordination numbers. No formation energy or thermal conductivity was compared.", "properties": {"density": {"bar": "met", "least_change_taken_as_resolved": "12%"}, "Young's modulus": {"bar": "missed, with an error in a change of 21% (23% among films), against a bar of 11% and 64% for predicting no change", "least_change_taken_as_resolved": "26%"}, "refractive index": {"bar": "missed, with an error in a change of 4.1% among films, against a bar of 3.5% and 19% for predicting no change", "least_change_taken_as_resolved": "7%"}, "dielectric constant κ": {"bar": "missed, with an error in a change of 37% (45% among films), against a bar of 15% and 90% for predicting no change", "least_change_taken_as_resolved": "45%"}, "Tauc gap": {"bar": "missed, with an error in a change of 23%, against a bar of 9% and 39% for predicting no change", "least_change_taken_as_resolved": "26%"}, "mean bond length": {"bar": "missed, with an error in a change of 2.7% among films, against a bar of 2% and 22% for predicting no change", "least_change_taken_as_resolved": "4%"}, "mean coordination number": {"bar": "missed, with an error in a change of 13% (15% among films), against a bar of 10% and 69% for predicting no change", "least_change_taken_as_resolved": "17%"}}}, "density_g_per_cm3": {"mean": 2.31, "standard_error": 0.022, "cells": 6}, "youngs_modulus_gpa": {"mean": 52.964, "standard_error": 2.299, "cells": 6}, "refractive_index": {"mean": 1.495, "standard_error": 0.005, "cells": 4}, "static_dielectric_constant": {"mean": 4.823, "standard_error": 0.063, "cells": 4}, "tauc_gap_ev": {"mean": 7.306, "standard_error": 0.029, "cells": 4}, "mean_coordination": {"mean": 3.914, "standard_error": 0.019, "cells": 6}, "mean_bond_length_angstrom": {"mean": 1.672, "standard_error": 0.006, "cells": 6}, "formation_energy_ev_per_atom": {"mean": -2.701, "standard_error": 0.006, "cells": 6}, "reuss_lower_bound_on_youngs_modulus_gpa": 44.943, "neighbours": {"Li": {"O": {"number": 3.471, "median_distance_angstrom": 1.953}}, "O": {"Li": {"number": 0.452, "median_distance_angstrom": 1.953}, "P": {"number": 0.582, "median_distance_angstrom": 1.551}, "Si": {"number": 1.163, "median_distance_angstrom": 1.624}}, "P": {"O": {"number": 4.0, "median_distance_angstrom": 1.551}}, "Si": {"O": {"number": 4.071, "median_distance_angstrom": 1.624}}}, "spectrum": {"note": "Near and below the gap it includes the defect states that so fast a quench leaves.", "photon_energy_ev": [6.3, 6.8, 7.3, 7.8, 8.3, 8.8, 9.3, 9.8, 10.3], "epsilon_2": [0.003, 0.014, 0.044, 0.073, 0.16, 0.27, 0.46, 0.799, 1.195]}, "notes_on_the_results": {"remarks": ["HSE06's highest filled and lowest empty levels at Γ, which may be a defect's, lie 6.32, 5.81, 6.07, 6.22 eV apart in the cells. It puts the six levels on each side of the gap 1.10 eV further apart, on average, than r²SCAN does.", "Tauc's line is fitted to the cells' mean r²SCAN spectrum of independent electrons, raised by that much, where α is 30,000 to 200,000 cm⁻¹. α first reaches 10,000 cm⁻¹ at 7.30 eV and 100,000 cm⁻¹ at 9.15 eV.", "The cells' own indices are 1.481, 1.499, 1.505, 1.494, and those cells' mean density is 2.328 g/cm³."]}, "run_times": ["melt and quench on the learned potential PET-MAD-S 1.6 (with VASP's single points, to correct its pressure), 6 runs (101 to 104 atoms): 7,236 to 11,469 s each on 4 vCPUs (AMD EPYC).", "r²SCAN+rVV10 relaxation in VASP, 6 runs (101 to 104 atoms): 268 to 1,427 s each on 16 vCPUs (AMD EPYC, Intel Xeon).", "r²SCAN response to a field in VASP, 4 runs (101 to 102 atoms): 631 to 1,847 s each on 16 vCPUs (AMD EPYC, Intel Xeon).", "r²SCAN response to a field in VASP (again, by damped steps, as the Born charges had missed their sum rule), 3 runs (101 to 102 atoms): 1,430 to 2,317 s each on 16 vCPUs (AMD EPYC, Intel Xeon).", "r²SCAN+rVV10 force constants in VASP, 4 runs (101 to 102 atoms): 452 to 843 s each on 16 vCPUs (AMD EPYC, Intel Xeon).", "r²SCAN+rVV10 elastic constants in VASP, 6 runs (101 to 104 atoms): 625 to 1,243 s each on 16 vCPUs (AMD EPYC, Intel Xeon).", "HSE06 levels in VASP, 4 runs (101 to 102 atoms): 145 to 185 s each on 16 vCPUs (AMD EPYC).", "r²SCAN optical spectrum in VASP, 4 runs (101 to 102 atoms): 459 to 785 s each on 16 vCPUs (AMD EPYC, Intel Xeon)."]}